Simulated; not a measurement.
{"formula": "CaFeOSe", "space_group": "Cmc2_1", "property": "refractive index and optical absorption", "method": {"name": "r²SCAN by independent particles, moved to HSE06's gap, without excitons, local fields, phonons or spin–orbit coupling", "program": "dft", "known_error": "We have no test on magnets, and in our tests on 54 other crystals with direct gaps over 1.2 eV, it missed the refractive index measured below the gap by 3% on average."}, "notes": ["The onsets share the error of HSE06's gap. In our tests on 44 magnetic insulators of 3d metals, HSE06 missed the measured gap, mostly an edge of absorption, by 0.7 eV on average, and was usually too wide.", "Coordinates of k are in the reciprocal axes of the conventional cell.", "The remaining notes are on the crystal's structure and ground state.", "r²SCAN can choose the wrong magnetic order, or give one to a crystal that really has none.", "r²SCAN puts the magnetic metals Cr, Fe and Co too low in energy beside many of their compounds, so this crystal's energy above the hull may be too high."], "caution": "Some of these results are doubtful; see the notes after them.", "values": {"refractive_index_at_long_wavelengths": 2.18, "electronic_permittivity": 4.77, "refractive_index_at_589_nm": 2.28, "refractive_index_at_589_nm_by_polarisation": {"along a": 2.37, "along b": 2.21, "along c": 2.25}, "birefringence_at_long_wavelengths": 0.119, "birefringence_at_589_nm": 0.155, "abbe_number": 15, "onset_of_direct_absorption_at_1_per_μm_eV": 3.11, "onset_above_band_gap_eV": 0.08, "onset_of_direct_absorption_at_10_per_μm_eV": 3.34, "direct_absorption_at_589_nm_per_μm": 0, "efficiency_of_an_ideal_solar_cell_0.5_μm_thick_by_direct_absorption_percent": 3.2}, "structure": {"cell": {"a": 3.907, "b": 13.053, "c": 5.897}, "sites": [["Ca", "4a", 0, 0.168, 0], ["Fe", "4a", 0, 0.4571, 0.1395], ["O", "4a", 0, 0.4253, 0.4539], ["Se", "4a", 0, 0.1532, 0.4969]], "relaxed_in": "r²SCAN", "starting_structure": "a calculated one from the Open Quantum Materials Database"}, "ground_state": {"method": "r²SCAN", "program": "dft", "energy_above_hull_meV_per_atom": 45, "magnetic_order": "antiferromagnetic"}, "notes_on_the_results": {"notes": ["Every transition is moved up by 1.75 eV, which makes the least direct gap 3.10 eV, as in HSE06. The band gap in HSE06 is 3.03 eV, and without phonons nothing is absorbed between the two.", "The transition across r²SCAN's least direct gap, at the zone-boundary point k = (0.5, 0.5, 0), is weak: its Kane energy 2|p|²/m is 0.03 eV, as a mean over polarisations (0.09 along a, 0.01 along b and 0.00 along c). No transition at that point up to 3.0 eV higher has a mean Kane energy of 1 eV.", "Some polarisation reaches 1 per μm at 3.10 eV, and at 3.23 eV all of them do, a spread of 0.13 eV. By axis, it is first reached at 3.10 eV along a, 3.23 eV along b and 3.20 eV along c.", "Up to 10 eV, the mean ε₂, smoothed, has 5 peaks, of which the lowest in energy and the most prominent are 1.5 at 3.4 eV, 1.7 at 3.8 eV, 6.3 at 6.7 eV and 5.9 at 8.6 eV.", "Sunlight (AM1.5G) offers 1.7 mA/cm² above the band gap of 3.03 eV, of which a film 500 nm thick on a mirror, with no reflection at its front, absorbs 1.3 by direct transitions. With only the radiative loss of a perfect absorber with that gap, a film's efficiency would be 3.2%. That is as uncertain as the absorption near the edge.", "The shift exceeds the gap that it corrects, so the strength of the absorption near the edge is uncertain. Where that absorption is strong, the index is uncertain too, even at long wavelengths. In a magnet one shift for all transitions is crude, and those within an ion's own shell, which colour many such crystals, are missing.", "The remaining notes are on the crystal's structure and ground state.", "Without a U, the gap in r²SCAN of a compound with moments on an open d shell can be several times too narrow."]}, "run_times": {"this_property": ["HSE06 single point with band energies (8 atoms, 48 k-points, bands at 1 k-point, spin-polarised): 52 s on 16 vCPUs (Intel Xeon).", "r²SCAN single point with independent-particle optics, 2 runs (8 atoms, 320 k-points, spin-polarised): 33 s (1 k-point for the optics, 32 empty bands) and 7.3 min (50 empty bands) on 16 vCPUs (AMD EPYC).", "Together these used 2.3 vCPU-hours."]}}